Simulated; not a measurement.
{"formula": "HfMo2O8", "space_group": "C2/c", "property": "point defect", "of": {"defect": "N on O's site", "site": ["O", "8f", 0.1333, 0.4629, 0.6639]}, "method": {"name": "HSE06 supercell at one k-point, with the atoms held where r²SCAN left them after a search in PBEsol, and corrected for its size", "program": "VASP 6.6.1, with our DFT code for the band gap and the permittivities, and pydefect 0.10.1 for the correction", "known_error": "Only two deep acceptors' levels were checked, which were 0.06 and 0.13 eV deeper than measured."}, "notes": ["VASP then ran HSE06 on six of the defect's structures and on the perfect cell, with the atoms held. Those are the states that were stable in r²SCAN or might become so, and the hybrid hasn't tested any other charge. The valence-band top is the perfect cell's highest level, moved by r²SCAN's step from its k-point to the true top, and the gap of 4.4 eV is HSE06's by our DFT code. These values leave out spin–orbit coupling, which hardly changes the ground state's gap.", "In such a compound of Mo, HSE06's gap may be too wide as well as too narrow, and the levels' depths err with it.", "The remaining notes are on the crystal's structure and ground state.", "In a wide-gap oxide of Ti, V, Nb, Ta, Mo or W, the gap in r²SCAN is typically 0 to 15% below the measured edge of absorption, by our tests."], "caution": "Some of these results are doubtful; see the notes after them.", "values": {"host_band_gap_eV": 4.38, "stable_charges": null, "transition_levels": [{"charges": "+3/+2", "above_valence_band_eV": 1.52, "below_conduction_band_eV": 2.86}, {"charges": "+2/-1", "above_valence_band_eV": null, "below_conduction_band_eV": null}]}, "structure": {"cell": {"a": 11.453, "b": 7.882, "c": 7.444, "beta": 122.28}, "sites": [["Hf", "4e", 0, 0.0192, 0.25], ["Mo", "8f", 0.2179, 0.278, 0.7577], ["O", "8f", 0.0931, 0.1127, 0.58], ["O", "8f", 0.1333, 0.4629, 0.6639], ["O", "8f", 0.1451, 0.2034, 0.2873], ["O", "8f", 0.1534, 0.1644, 0.9381]], "relaxed_in": "r²SCAN", "starting_structure": "a calculated one from the Materials Project"}, "ground_state": {"method": "r²SCAN", "program": "our DFT code", "energy_above_hull_meV_per_atom": 0, "magnetic_order": "none"}, "notes_on_the_results": {"notes": ["Charges from +3 to −1 were calculated, in a supercell of 88 atoms whose images lie 10.8 Å apart. There, at one mean-value k-point, away from Γ, VASP relaxed 17 defect structures with PBEsol, and then, with r²SCAN, the best at each charge that the defect held. A relaxation stops, often at its first step in the second functional, once it is predicted to gain under 4 meV more in the first or 8 meV in the second, and that gain is counted. One that runs out of steps may have up to 50 meV left. The size correction (after Kumagai and Oba) uses a static permittivity of 10.8 to 15.3 by axis. Of three sites it is on the one that is lowest at a charge of −1, by 0.09 and 0.25 eV in PBEsol. Its other charges were started only there, and on another site its levels may differ. Of the four sites that O has, only three were calculated.", "The study in r²SCAN has these doubts. The closed shell at a charge of +1 came out unstable beside a stable open one, from whose structure it wasn't started. So a lower form or spin of it may have been missed, and its energy and levels aren't settled. That charge may be the lowest in mid-gap, so the energy there isn't settled. The hybrid ran only on its structures, so a level beside a charge of +1 isn't settled here either.", "As the Fermi level rises through the gap, the defect's charge seems to go from +3 to +2, then −1. (+3/+2) lies 1.52 eV above the valence-band top and 2.86 eV below the conduction-band bottom. (+2/−1) isn't settled, and came out 2.05 eV above the valence-band top and 2.32 eV below the conduction-band bottom. It takes more than one electron at once (negative U), and there the charge +1 lies 0.05 eV higher and 0 lies 0.26 eV higher.", "Counting from the valence-band top, the study from r²SCAN's energies, in the same gap, has (+3/+2) at 1.36 eV; (+2/−1) at 2.02 eV. Not all of that study's levels are settled.", "At a charge of −1, it has 1 Mo at 1.66 Å, where O had 1 Mo at 1.68 Å. At a charge of +2, with one unpaired electron and 80% of the atoms' spin on one N and one O, it has 1 O at 1.35 Å, where O had 1 Mo at 1.68 Å (of which 1 Mo is now 1.94 Å away), and lies 1.3 Å off the site, and one Mo atom has moved 0.7 Å away from the defect's site. At a charge of +3, it has 2 O at 1.44 Å, where O had 1 Mo at 1.68 Å (of which 1 Mo is now 2.07 Å away), and lies 1.3 Å off the site, and one Mo atom has moved 0.8 Å away from the defect's site.", "At a charge of 0, HSE06 leaves a force of 1.4 eV/Å, net of any in the perfect cell, on an atom of a localised state that misses being stable by 0.26 eV, so that state might gain up to some tenths of an eV by relaxing.", "No charge more positive than +3 was calculated, though it may reach one, so a level may be missing. Only the nearest neighbours are listed, so longer bonds may be left out.", "Another form of this crystal is 3 meV per atom lower, so this one may be unstable to a distortion that this supercell can't hold."]}, "run_times": {"this_property": ["Our DFT code, r²SCAN single point (22 atoms, 36 k-points): 14 s on 4 vCPUs (AMD EPYC).", "Our DFT code, HSE06 single point with band energies (22 atoms, 3×3×3 k-mesh, bands at 3 k-points): 88 s on 16 vCPUs (AMD EPYC).", "Our DFT code, r²SCAN single point with band energies (22 atoms, 75 k-points, bands at 4 k-points): 17 s on 4 vCPUs (AMD EPYC).", "Our DFT code, r²SCAN DFPT Γ-point phonons, permittivity and Born charges with their ground state (22 atoms, 36 k-points, further k-points of its own for the field's response): 57 s on 16 vCPUs (AMD EPYC).", "pydefect, finite-size charge corrections, 27 runs: 2 to 6 s each on 4 vCPUs (AMD EPYC), summing to 97 s.", "Its runs, timed or not, include those on the perfect crystal, and the semilocal search for the defect's structures."]}}